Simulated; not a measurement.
{"formula": "Ti2GeSi3", "space_group": "C222_1", "property": "core-level shift in X-ray photoemission", "of": {"line": "Ge 3d", "reference": "germanium, in space group 227"}, "method": {"name": "r²SCAN without spin–orbit coupling, with a core electron lifted to the Fermi level on one atom in a supercell of 36 atoms, and the valence electrons relaxed (ΔSCF). Our own script subtracts the reference crystal's result", "program": "VASP 6.6.1, with our DFT code and pydefect 0.10.1 for a charged supercell's images", "known_error": "In our tests on 43 lines of metals it missed the measured shifts by 0.3 eV on average, and Pd's and Pt's in intermetallics were about 0.6 too high."}, "notes": ["The reference is counted from its valence band's top, so the shift is higher than it would be from its Fermi level, by up to its gap. The reference's hole is corrected for its periodic images, and that is subtracted with it.", "A positive shift is a higher binding energy than the reference's. The initial-state part is from the level's depth in the ground state, and the screening part is positive where the hole is screened less well than in the reference. Satellites, vibrations and surfaces are left out.", "The level's depth is from the crystal's own cell, and the screening part from two runs of the supercell with the same settings, with the hole and without. There the hole's atom is a species of its own, and the others may have softer PAW files.", "The reference was calculated at its measured structure."], "values": {"binding_energy_from_the_fermi_level_eV": 28.63, "binding_energy_shift_eV": -0.73, "initial_state_part_eV": -0.4, "screening_part_eV": -0.32, "counted_from": "the Fermi level", "reference_counted_from": "the valence band's top"}, "structure": {"cell": {"a": 4.843, "b": 8.335, "c": 8.581}, "sites": [["Ti", "4a", 0.2472, 0, 0], ["Ti", "4b", 0, 0.751, 0.25], ["Ge", "4b", 0, 0.4146, 0.25], ["Si", "4b", 0, 0.0873, 0.25], ["Si", "8c", 0.244, 0.1638, 0.4968]], "relaxed_in": "r²SCAN", "starting_structure": "an ordered model of a disordered alloy, made by putting other elements into a structure from the Materials Project or the Crystallography Open Database and relaxing it with the learned potential PET-OMat"}, "ground_state": {"method": "r²SCAN", "program": "our DFT code", "energy_above_hull_meV_per_atom": 65, "magnetic_order": "none"}, "run_times": {"this_property": ["Our DFT code, r²SCAN DFPT permittivity and Born charges with their ground state (2 atoms, 9×9×9 k-mesh, further k-points of its own for the field's response): 6 s on 4 vCPUs (AMD EPYC).", "pydefect, image-charge correction: 3 s on 4 vCPUs (AMD EPYC).", "Its runs, timed or not, include those on its reference."]}}